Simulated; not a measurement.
{"formula": "Ba6AuP", "space_group": "P-31c", "property": "Bader charges", "method": {"name": "r²SCAN, with Bader's analysis of the density", "program": "our DFT code", "known_error": "In our tests on over 100 crystals, our DFT code's and VASP's mean charges of an element differed by 0.01 e in the median, and by about 0.3 e at most, in perchlorates, where our DFT code's match a calculation with all the electrons."}, "notes": ["A Bader charge is not an oxidation state: in a salt it's usually smaller, and in an alloy it also counts how the atoms share the space.", "Our own script averages the atoms' charges, and gives any maximum of the density on a bond between two like atoms of a non-metal or metalloid to those atoms.", "Electrons between the atoms, as in an electride, count as an atom's unless the density has a maximum there.", "The values leave out spin–orbit coupling.", "The remaining notes are on the crystal's structure and ground state.", "r²SCAN can give a metal moments that are too large, or that the real one lacks, and can choose the wrong order."], "caution": "The crystal's structure or ground state is in some doubt; see the notes after the results.", "values": {"mean_charges_e": {"Ba": 0.72, "Au": -2.28, "P": -2.03}, "mean_basin_volumes_Å3": {"Ba": 51.9, "Au": 68.3, "P": 46.2}}, "structure": {"cell": {"a": 8.005, "c": 15.366}, "sites": [["Ba", "12i", 0.0046, 0.3229, 0.1237], ["Au", "2c", "1/3", "2/3", 0.25], ["P", "2b", 0, 0, 0]], "relaxed_in": "r²SCAN", "starting_structure": "a calculated one from the Alexandria database"}, "ground_state": {"method": "r²SCAN", "program": "our DFT code", "energy_above_hull_meV_per_atom": 34, "magnetic_order": "ferromagnetic", "kind_of_order_is_decided_in_this_method": false}, "notes_on_the_results": {"notes": ["The remaining notes are on the crystal's structure and ground state.", "The magnetic order is undecided, since no order with opposed spins was tried."]}, "run_times": {"this_property": ["Our DFT code, r²SCAN single point with Bader charges (16 atoms, 144 k-points, spin-polarised): 11 min on 16 vCPUs (AMD EPYC)."]}}